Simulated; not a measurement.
{"material": "amorphous LaAlO₃", "defect": "interstitial N", "method": "These results are calculated by density functional theory, in the hybrid HSE06 unless a key names another functional. The film is modelled by 6 periodic cells, with no surface, which were chosen from 8 for a low energy and a wide gap. First the learned potential PET-MAD-S 1.6 quenched them from the melt at about 60 K/ps, with springs to keep hot anions from pairing. r²SCAN then aged each by keeping whichever of over 100 local disturbances lowered it, and r²SCAN+rVV10 relaxed it to zero stress. Plain r²SCAN then relaxed its atoms once more. Each site is a random hollow of a cell. The film only relaxes about the defect, and isn't melted or annealed with it, so an impurity that was there during growth may be bonded otherwise. The search can move the defect by a bond or more, and to another place at each charge. Our plane-wave PAW DFT code relaxed each charge at fixed volume and spin, first in r²SCAN (500 eV) from distorted starts and from the neighbouring charges' structures, and then in HSE06 (450 eV) from the best of those, at the k-point (¼, ¼, ¼), with Γ too for the band edges. Spin–orbit coupling and zero-point motion are left out. Charged cells have Kumagai and Oba's correction, and vertical levels that of Gake et al., both in our own code, with the film's dielectric constants from perturbation theory in r²SCAN, at Γ in one to three of its cells.", "known_error": "In our tests, mostly on vacancies, H and main-group guests in oxides and nitrides, a site's thermodynamic level in HSE06 moved by 0.05 eV in VASP at the same structures (root mean square), by 0.2 in a cell four times as large, and by 0.2 with 60% more starts, which moved a mean of six sites by 0.1. Most hardly moved, and a few by 1 eV or more. Those starts moved HSE06's vertical levels by 0.4 eV, and formation energies in both HSE06 and r²SCAN by 0.2, apart from two sites in Si₃N₄. Where we compared them, HSE06's gaps of such cells lay from about 1.5 eV under measured ones (SiO₂ and AlN) to about 1 over (Nb₂O₅), so whether a level near an edge is in a real film's gap isn't settled.", "check_against_measurements": "In HSE06, eleven vertical levels in amorphous oxides were 0.9 eV from measured absorption, photoemission and detrapping energies (root mean square), which misses our bar of 0.6, though an absorption also has the attraction that these leave out. The error in a change was 1.2 eV, against 2.1 for predicting none. HSE06's thermodynamic levels in two silicate glasses failed against redox potentials in melts: under 80% of pairs were in order, and changes were worse than predicting none. A melt compensates each charge and these cells don't, and the errors follow the defect's charge, by about 1 eV for each unit.", "definitions": "A level is the Fermi level at which two relaxed charges are equal in energy, whatever barrier lies between them. A vertical level keeps the atoms of its first charge, and has no attraction between electron and hole. Each method's edges are its own highest filled and lowest empty levels of the same cell with nothing added. They can be tail states, and they and the film's own traps can lie on the miscoordinated atoms that a fast quench leaves. U is the level at which a charge gains an electron less that at which it loses one. It is given only at sites where every carrier is on or beside the defect, so its mean needn't be the difference of the mean levels. A carrier counts as spread if under about half of it lies in a sphere of 15 atoms' volume. So small a cell can't hold a shallow, hydrogen-like state. A state with no unpaired electron is spin-restricted. Each method has its own state of each charge, which is the lowest that it found, except that one with a spread carrier has to be 0.7 eV lower to count, and one with a carrier trapped elsewhere 0.5 eV. Charges that weren't tried can be lower, as the film itself can trap further carriers. A bond is any contact within 0.45 Å of the covalent radii's sum that no third atom bridges at over 80°. Formation energies have the Fermi level at the method's own valence edge, and exchange atoms with N₂ molecules. They leave out what the glass itself gained, where undoing the defect shows a gain. An atom's spin or share is that in its Voronoi cell.", "charges_tried": ["+1", "0", "−1", "−2", "−3"], "site": "1 of 6", "place_angstrom": [6.66, 1.03, 0.98], "the_host_cells_atoms_by_number_of_bonds_in_r2scan": {"Al": {"4": 18, "5": 3}, "La": {"6": 6, "7": 9, "8": 5, "9": 1}, "O": {"3": 19, "4": 42, "5": 2}}, "structure_before_relaxing_made_from_the_r2scan_host": {"lattice_angstrom": [[11.308, -0.097, 0.206], [-0.097, 11.416, 0.007], [0.204, 0.007, 11.607]], "positions_angstrom": {"Al1": [1.47, 2.74, 6.25], "Al2": [2.61, 8.55, 4.9], "Al3": [5.11, 5.37, 9.05], "Al4": [10.72, 0.56, 5.37], "Al5": [3.9, 3.0, 1.41], "Al6": [9.84, 9.94, 7.42], "Al7": [2.59, 4.5, 3.79], "Al8": [10.85, 7.65, 5.43], "Al9": [9.4, 4.23, 0.49], "Al10": [3.88, 0.74, 11.05], "Al11": [4.68, 2.21, 4.29], "Al12": [1.26, 10.45, 0.66], "Al13": [3.54, 9.13, 10.35], "Al14": [1.08, 6.88, 10.67], "Al15": [7.06, 7.38, 7.76], "Al16": [10.46, 9.15, 10.4], "Al17": [0.74, 9.8, 3.15], "Al18": [0.61, 4.41, 1.35], "Al19": [4.67, 7.02, 3.39], "Al20": [3.34, 0.16, 5.91], "Al21": [7.64, 9.97, 2.11], "La22": [6.93, 4.98, 2.39], "La23": [7.05, 3.17, 10.75], "La24": [7.0, 4.27, 6.32], "La25": [4.63, 10.68, 2.52], "La26": [1.61, 1.46, 2.86], "La27": [2.09, 5.69, 7.29], "La28": [3.55, 5.96, 0.56], "La29": [10.14, 7.19, 1.77], "La30": [7.06, 10.79, 10.01], "La31": [7.03, 7.64, 11.42], "La32": [4.37, 8.85, 7.37], "La33": [9.77, 5.81, 8.59], "La34": [1.37, 3.31, 9.9], "La35": [1.24, 11.2, 8.58], "La36": [10.24, 0.76, 11.65], "La37": [6.98, 11.3, 6.13], "La38": [7.73, 7.98, 4.71], "La39": [4.73, 2.14, 8.08], "La40": [10.33, 4.53, 4.85], "La41": [9.42, 1.89, 8.11], "La42": [8.16, 1.67, 3.16], "O43": [8.83, -0.09, 1.9], "O44": [5.46, 1.11, 10.31], "O45": [1.05, 4.07, 3.05], "O46": [3.28, 5.95, 3.18], "O47": [8.37, 1.33, 10.23], "O48": [6.22, 4.05, 8.69], "O49": [2.42, 3.74, 0.78], "O50": [3.03, 7.37, 6.08], "O51": [0.83, 0.72, 0.96], "O52": [9.27, 3.98, 6.99], "O53": [4.03, 8.61, 3.82], "O54": [9.3, 4.18, 10.26], "O55": [8.14, 8.28, 2.21], "O56": [8.94, 9.78, 10.97], "O57": [5.25, 9.03, 9.96], "O58": [11.01, 3.25, 0.4], "O59": [10.76, 9.21, 8.68], "O60": [0.01, 11.2, 3.86], "O61": [0.2, 9.25, 1.59], "O62": [5.29, 3.91, 0.98], "O63": [2.28, 4.11, 5.46], "O64": [8.03, 6.43, 6.65], "O65": [5.95, 1.5, 3.35], "O66": [5.06, 2.96, 5.77], "O67": [0.86, 5.82, 9.3], "O68": [6.89, 10.2, 3.76], "O69": [5.47, 5.98, 10.64], "O70": [3.55, 4.52, 8.88], "O71": [0.3, 2.2, 5.05], "O72": [9.04, 0.99, 5.26], "O73": [10.21, 4.85, 2.09], "O74": [9.87, 6.86, 4.19], "O75": [2.8, 9.53, 8.83], "O76": [7.05, 1.78, 7.45], "O77": [2.47, 1.4, 6.81], "O78": [3.68, 3.2, 3.19], "O79": [5.31, 6.98, 1.72], "O80": [2.21, 10.49, 2.44], "O81": [11.23, 1.38, 9.61], "O82": [0.78, 3.56, 7.61], "O83": [0.45, 10.33, 10.75], "O84": [5.43, 6.63, 7.86], "O85": [3.59, 0.8, 4.32], "O86": [8.13, 3.95, 4.2], "O87": [8.21, 5.77, 0.66], "O88": [6.28, 10.05, 0.96], "O89": [6.06, 6.34, 4.24], "O90": [0.99, 5.96, 0.57], "O91": [4.71, 11.34, 6.86], "O92": [3.79, 1.29, 1.13], "O93": [8.23, 3.04, 1.16], "O94": [2.86, 1.42, 9.79], "O95": [11.26, 6.31, 6.47], "O96": [3.17, 10.48, 11.45], "O97": [10.81, 7.54, 10.97], "O98": [0.94, 8.45, 4.29], "O99": [9.76, 8.92, 5.99], "O100": [7.98, 7.35, 9.24], "O101": [2.65, 7.69, 10.85], "O102": [6.69, 8.86, 6.8], "O103": [10.95, -0.05, 6.99], "O104": [2.56, 10.01, 5.87], "O105": [8.41, 10.8, 7.94], "N106": [6.66, 1.03, 0.98]}}, "gap_in_hse06_ev": 5.22, "gap_in_r2scan_ev": 4.06, "levels": [{"charges": "+1/0", "above_valence_edge_in_hse06_ev": 1.6, "below_conduction_edge_in_hse06_ev": 3.62, "above_valence_edge_in_r2scan_ev": 0.81}, {"charges": "0/−1", "above_valence_edge_in_hse06_ev": 2.85, "below_conduction_edge_in_hse06_ev": 2.37, "above_valence_edge_in_r2scan_ev": 2.0}, {"charges": "−1/−2", "above_valence_edge_in_hse06_ev": 3.94, "below_conduction_edge_in_hse06_ev": 1.28, "above_valence_edge_in_r2scan_ev": 2.83}, {"charges": "−2/−3", "above_valence_edge_in_hse06_ev": 2.69, "below_conduction_edge_in_hse06_ev": 2.53, "above_valence_edge_in_r2scan_ev": 2.09}, {"charges": "−1/−3", "above_valence_edge_in_hse06_ev": 3.32, "below_conduction_edge_in_hse06_ev": 1.9, "above_valence_edge_in_r2scan_ev": 2.46}], "vertical_levels": [{"from_charge": "+1", "to_charge": "0", "above_valence_edge_in_hse06_ev": 3.11, "below_conduction_edge_in_hse06_ev": 2.11}, {"from_charge": "0", "to_charge": "+1", "above_valence_edge_in_hse06_ev": 0.58, "below_conduction_edge_in_hse06_ev": 4.63}, {"from_charge": "0", "to_charge": "−1", "above_valence_edge_in_hse06_ev": 4.52, "below_conduction_edge_in_hse06_ev": 0.7}, {"from_charge": "−1", "to_charge": "0", "above_valence_edge_in_hse06_ev": 0.92, "below_conduction_edge_in_hse06_ev": 4.29}, {"from_charge": "−2", "to_charge": "−1", "above_valence_edge_in_hse06_ev": 0.82, "below_conduction_edge_in_hse06_ev": 4.4}, {"from_charge": "−2", "to_charge": "−3", "above_valence_edge_in_hse06_ev": 4.57, "below_conduction_edge_in_hse06_ev": 0.65}, {"from_charge": "−3", "to_charge": "−2", "above_valence_edge_in_hse06_ev": 1.09, "below_conduction_edge_in_hse06_ev": 4.13}], "u_by_charge_in_hse06_ev": {"0": 1.25, "−1": 1.09, "−2": -1.25}, "states_in_hse06": [{"charge": "+1", "unpaired_electrons": 0, "carriers": "on or beside the defect", "lowest_of_the_charges_tried_at_fermi_levels": "below 1.60 eV", "formation_energy_in_hse06_ev": 1.15, "formation_energy_in_r2scan_ev": 1.89, "correction_included_in_hse06_ev": 0.17, "bonds_of_the_added_N": "O at 1.23, La at 2.58, La at 2.66 Å", "new_bonds_between_anions": ["O68–N106 at 1.23 Å"], "unpaired_electrons_tried_in_either_method": [0, 2], "starts": {"HSE06": 2, "r²SCAN": 24}, "largest_force_ev_per_angstrom": 0.021, "relaxed_positions_of_atoms_that_moved_over_0.15_angstrom": {"Al11": [4.79, 2.34, 4.27], "Al19": [4.59, 7.1, 3.25], "Al20": [3.54, 0.19, 5.84], "Al21": [8.07, 9.92, 1.28], "La22": [6.89, 4.75, 2.5], "La24": [7.1, 4.08, 6.35], "La25": [4.52, 10.2, 2.12], "La26": [1.74, 1.37, 2.93], "La31": [6.93, 7.51, 11.34], "La36": [10.3, 1.02, 11.69], "La42": [8.29, 1.74, 3.21], "O55": [8.21, 8.47, 2.26], "O56": [9.0, 9.72, 11.24], "O65": [6.22, 2.55, 3.35], "O68": [6.39, 10.01, 3.95], "O77": [2.58, 1.42, 6.67], "O79": [4.93, 7.52, 1.55], "O85": [4.03, 0.72, 4.24], "O86": [8.36, 4.03, 4.27], "O88": [6.41, 10.0, 0.68], "O89": [6.07, 6.45, 3.95], "N106": [6.55, -0.26, 3.52]}}, {"charge": "0", "unpaired_electrons": 1, "carriers": "on or beside the defect", "lowest_of_the_charges_tried_at_fermi_levels": "above 1.60 eV and below 2.85 eV", "formation_energy_in_hse06_ev": 2.75, "formation_energy_in_r2scan_ev": 2.7, "bonds_of_the_added_N": "O at 1.33, La at 2.47, La at 2.48, La at 2.57 Å", "new_bonds_between_anions": ["O68–N106 at 1.33 Å"], "atoms_with_most_spin": [{"atom": "N106", "spin": 0.67}, {"atom": "O68", "spin": 0.25, "from_the_added_atom_angstrom": 1.3, "bonds": "N at 1.33, La at 2.52, La at 2.56, La at 2.57 Å"}], "unpaired_electrons_tried_in_either_method": [1, 3], "starts": {"HSE06": 2, "r²SCAN": 25}, "largest_force_ev_per_angstrom": 0.03, "relaxed_positions_of_atoms_that_moved_over_0.15_angstrom": {"Al11": [4.77, 2.34, 4.25], "Al20": [3.51, 0.19, 5.84], "Al21": [8.05, 9.93, 1.33], "La22": [6.85, 4.78, 2.47], "La24": [7.08, 4.13, 6.33], "La25": [4.62, 10.41, 2.35], "La31": [6.97, 7.49, 11.38], "La36": [10.31, 1.06, 11.68], "O43": [8.88, 0.0, 1.8], "O53": [3.9, 8.52, 3.71], "O55": [8.23, 8.48, 2.29], "O56": [8.94, 9.64, 11.26], "O65": [6.14, 2.59, 3.25], "O68": [6.34, 9.99, 4.13], "O79": [5.22, 7.09, 1.62], "O85": [3.93, 0.77, 4.24], "O86": [8.32, 3.99, 4.25], "O88": [6.37, 10.02, 0.76], "O104": [2.7, 10.06, 5.78], "N106": [6.6, -0.17, 3.72]}}, {"charge": "−1", "unpaired_electrons": 0, "carriers": "on or beside the defect", "lowest_of_the_charges_tried_at_fermi_levels": "above 2.85 eV and below 3.32 eV", "formation_energy_in_hse06_ev": 5.59, "formation_energy_in_r2scan_ev": 4.7, "correction_included_in_hse06_ev": 0.02, "bonds_of_the_added_N": "O at 1.47, Al at 1.93, La at 2.53, La at 2.56 Å", "new_bonds_between_anions": ["O68–N106 at 1.47 Å"], "other_minima": [{"uncorrected_energy_over_this_in_hse06_ev": 0.28, "unpaired_electrons": 0}, {"uncorrected_energy_over_this_in_hse06_ev": 0.51, "unpaired_electrons": 0}], "unpaired_electrons_tried_in_either_method": [0, 2], "starts": {"HSE06": 3, "r²SCAN": 27}, "largest_force_ev_per_angstrom": 0.031, "relaxed_positions_of_atoms_that_moved_over_0.15_angstrom": {"Al11": [4.74, 2.39, 4.3], "Al20": [3.54, 0.18, 5.86], "Al21": [7.69, 10.06, 1.95], "La22": [6.86, 4.78, 2.48], "La24": [7.06, 4.13, 6.29], "La25": [4.61, 10.47, 2.52], "La36": [10.27, 1.02, 11.63], "O43": [8.83, 0.01, 1.68], "O46": [3.31, 5.83, 3.06], "O53": [3.82, 8.45, 3.62], "O56": [8.83, 9.56, 11.0], "O65": [6.16, 2.53, 3.36], "O66": [4.92, 3.06, 5.87], "O68": [6.07, 9.82, 4.27], "O82": [0.94, 3.56, 7.61], "O85": [4.0, 0.78, 4.28], "O86": [8.33, 3.99, 4.23], "O104": [2.74, 10.05, 5.74], "N106": [7.1, -0.66, 3.61]}}, {"charge": "−2", "unpaired_electrons": 1, "carriers": "on or beside the defect", "formation_energy_in_hse06_ev": 9.53, "formation_energy_in_r2scan_ev": 7.53, "correction_included_in_hse06_ev": 0.31, "bonds_of_the_added_N": "Al at 1.94, Al at 2.09, La at 2.42, La at 2.53 Å", "atoms_with_most_spin": [{"atom": "N106", "spin": 0.69}, {"atom": "O65", "spin": 0.15, "from_the_added_atom_angstrom": 2.3, "bonds": "Al at 1.80, La at 2.28, La at 2.31, La at 2.71 Å"}, {"atom": "O62", "spin": 0.11, "from_the_added_atom_angstrom": 2.4, "bonds": "Al at 1.75, La at 2.48, La at 2.48, La at 2.49 Å"}], "unpaired_electrons_tried_in_either_method": [1], "starts": {"HSE06": 2, "r²SCAN": 23}, "largest_force_ev_per_angstrom": 0.038, "relaxed_positions_of_atoms_that_moved_over_0.15_angstrom": {"Al5": [4.11, 2.89, 1.67], "Al11": [4.87, 2.34, 4.37], "Al15": [7.01, 7.25, 7.67], "Al20": [3.5, 0.18, 5.87], "La24": [7.05, 3.92, 6.25], "La28": [3.57, 5.79, 0.47], "La36": [10.24, 0.91, 11.73], "O49": [2.48, 3.63, 0.95], "O56": [8.84, 9.58, 10.97], "O62": [5.21, 3.96, 0.83], "O63": [2.05, 4.26, 5.44], "O64": [7.92, 6.25, 6.56], "O65": [6.49, 1.69, 4.81], "O66": [4.75, 3.19, 5.94], "O70": [3.52, 4.58, 9.02], "O73": [10.27, 4.93, 1.95], "O78": [3.48, 3.11, 3.37], "O82": [0.95, 3.5, 7.68], "O85": [3.92, 0.76, 4.28], "O86": [8.31, 4.01, 4.16], "O90": [1.09, 5.83, 0.43], "O100": [7.95, 7.23, 9.14], "O104": [2.72, 10.04, 5.78], "N106": [5.89, 2.57, 2.73]}}, {"charge": "−3", "unpaired_electrons": 0, "lowest_of_the_charges_tried_at_fermi_levels": "above 3.32 eV", "formation_energy_in_hse06_ev": 12.22, "formation_energy_in_r2scan_ev": 9.61, "correction_included_in_hse06_ev": 0.76, "bonds_of_the_added_N": "Al at 1.79, Al at 1.86, La at 2.32, La at 2.44 Å", "other_minima": [{"uncorrected_energy_over_this_in_hse06_ev": 0.16, "unpaired_electrons": 0}], "unpaired_electrons_tried_in_either_method": [0], "starts": {"HSE06": 3, "r²SCAN": 12}, "largest_force_ev_per_angstrom": 0.006, "relaxed_positions_of_atoms_that_moved_over_0.15_angstrom": {"Al5": [4.54, 2.75, 1.77], "Al11": [5.05, 2.3, 4.41], "Al19": [4.66, 6.94, 3.25], "Al20": [3.55, 0.19, 5.86], "La22": [6.89, 4.81, 2.37], "La24": [7.08, 3.93, 6.3], "La26": [1.76, 1.51, 2.79], "La28": [3.51, 5.71, 0.47], "La42": [8.07, 1.71, 3.29], "O49": [2.19, 3.72, 0.68], "O52": [9.37, 3.88, 7.04], "O53": [3.99, 8.5, 3.72], "O62": [5.13, 3.93, 0.64], "O63": [2.1, 4.25, 5.41], "O64": [7.95, 6.26, 6.59], "O65": [6.61, 1.7, 5.1], "O66": [4.78, 3.21, 5.95], "O72": [9.15, 0.92, 5.37], "O76": [7.09, 1.78, 7.79], "O78": [3.52, 3.11, 3.25], "O82": [0.99, 3.49, 7.66], "O85": [4.03, 0.77, 4.29], "O86": [8.32, 4.01, 4.2], "O91": [4.77, 11.34, 7.01], "O104": [2.78, 10.04, 5.73], "N106": [5.98, 2.59, 2.83]}}]}